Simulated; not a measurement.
{"formula": "Y2O3", "space_group": "Ia-3", "property": "the elastic constants, and the bulk, shear and Young's moduli, in HSE06+D3", "method": {"name": "small strains in HSE06, starting from the crystal as relaxed in HSE06+D3", "program": "dft", "run_in": "HSE06+D3", "as_run": ["The DFT code strained the relaxed crystal in HSE06+D3. Its stresses are corrected for a coarse k-mesh by runs of r²SCAN+rVV10."], "in_general": "The crystal is relaxed in HSE06, with D3 dispersion if its ground state is in HSE06+D3 or has layers, chains or molecules, and strained slightly along each independent direction, in its magnetic order. Each cell's atoms are relaxed on a coarse k-mesh, and r²SCAN's change of stress on a fine one corrects for that, except in magnetic, correlated or nearly gapless insulators. The moduli are Hill's means at 0 K. The DFT code relaxes the crystal and each strained cell's atoms, and gives the stresses. Our own scripts combine them and fit the constants."}, "notes": ["The DFT code strained the relaxed crystal in HSE06+D3. Its stresses are corrected for a coarse k-mesh by runs of r²SCAN+rVV10."], "values": {"bulk_modulus_in_HSE06+D3_in_GPa": 157, "shear_modulus_in_HSE06+D3_in_GPa": 68, "Young's_modulus_in_HSE06+D3_in_GPa": 179}, "structure": {"cell": {"a": 10.508}, "sites": [["Y", "8a", 0, 0, 0], ["Y", "24d", 0.2826, 0, 0.25], ["O", "48e", 0.0982, 0.141, 0.6299]], "relaxed_in": "HSE06+D3", "starting_structure": "a measured one from the Crystallography Open Database"}, "notes_on_the_results": {"notes": ["Elastic constants in GPa (atoms relaxed under strains of about 1%): C₁₁ = 232, C₁₂ = 119, C₄₄ = 77.7.", "A polycrystal, by Hill's mean: bulk modulus 157 GPa, shear modulus 68.5 GPa, Young's modulus 179 GPa, Poisson's ratio 0.31.", "Held at HSE06+D3's lattice and not its own, and with its atoms relaxed, r²SCAN+rVV10 gives a bulk modulus of 167 GPa and a shear modulus of 65.8 GPa."]}, "run_times": {"this_calculation": ["r²SCAN+rVV10 relaxation in a fixed cell for the elastic constants, 3 runs (40 atoms, 32 k-points, 4 steps): 68 s to 2.0 min each on 16 vCPUs, summing to 4.3 min.", "HSE06+D3 relaxation in a fixed cell for the elastic constants, 2 runs (40 atoms, 2×2×2 k-mesh): 3.6 min (3 steps) and 4.6 min (4 steps) on 16 vCPUs (AMD EPYC).", "r²SCAN+rVV10 single point for the elastic constants, 2 runs (40 atoms, 2×2×2 k-mesh): 25 to 49 s each on 4 vCPUs.", "r²SCAN+rVV10 single point for the elastic constants, 2 runs (40 atoms, 32 k-points): 13 to 30 s each on 16 vCPUs.", "Together these used 3.6 vCPU-hours."]}}